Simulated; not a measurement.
{"formula": "C6H16Cl2N2", "space_group": "P2_1/c", "property": "spin–orbit splittings at the band edges", "method": {"name": "r²SCAN with spin–orbit coupling", "program": "dft", "known_error": "In our tests on 11 semiconductors with no atom heavier than tellurium, r²SCAN's split-off energies were typically 5% under the measured ones (in Carrier and Wei, arXiv:cond-mat/0403409), while its gaps are usually too narrow, and its spin splittings have had only one test against measurement (Sakano et al., arXiv:1205.3005)."}, "notes": ["The bands, and so the gap, were made self-consistent with spin–orbit coupling, with no atom moved.", "The crystal has an inversion, which with time reversal keeps every level twofold, so no band's spins are split.", "Coordinates of k are in the reciprocal axes of the conventional cell.", "The remaining notes are on the crystal's structure and ground state.", "In a crystal of molecules, the gap in r²SCAN+rVV10 was typically 35 to 45% narrower than by G₀W₀ in our tests."], "structure": {"cell": {"a": 5.194, "b": 14.756, "c": 7.364, "beta": 123.01}, "sites": [["C", "4e", 0.1667, 0.0847, 0.0888], ["C", "4e", 0.1821, 0.5824, 0.5362], ["C", "4e", 0.3059, 0.5052, 0.7004], ["H", "4e", 0.2021, 0.2213, 0.1816], ["H", "4e", 0.2069, 0.1493, 0.3573], ["H", "4e", 0.2372, 0.1019, -0.0226], ["H", "4e", 0.2507, 0.5728, 0.4205], ["H", "4e", 0.2448, 0.5179, 0.8192], ["H", "4e", 0.2782, 0.6468, 0.6191], ["H", "4e", 0.5227, 0.1596, 0.3473], ["H", "4e", 0.4436, 0.0031, 0.7121], ["N", "4e", 0.284, 0.1583, 0.2543], ["Cl", "4e", 0.0095, 0.1517, 0.5438]], "relaxed_in": "r²SCAN+rVV10", "starting_structure": "a measured one from the Crystallography Open Database"}, "values": {"r²SCAN_gap_without_the_coupling_eV": 6.14, "r²SCAN_gap_with_the_coupling_eV": 6.13, "valence_top_at": "near k = (0.5, 0, −0.42)", "conduction_bottom_at": "near k = (0.03, 0, 0.05)", "valence_spin_splitting_meV": 0, "valence_spin_splitting_coefficient_α_eV_Å": 0, "conduction_spin_splitting_meV": 0, "conduction_spin_splitting_coefficient_α_eV_Å": 0}, "ground_state": {"method": "r²SCAN+rVV10", "program": "dft", "energy_above_hull_meV_per_atom": 62, "magnetic_order": "none"}, "notes_on_the_results": {"notes": ["Without the coupling, neither edge is a threefold level that lies clear of the other bands, so no split-off energy is given."]}, "run_times": {"this_property": ["r²SCAN single point, 2 runs (52 atoms): 7 s (20 k-points) and 9 s (80 k-points) on 16 vCPUs (AMD EPYC).", "r²SCAN single point with band energies, 3 runs (52 atoms, 20 k-points): from 5 s (bands at 11 k-points) to 13 s (bands at 61 k-points) on 16 vCPUs (AMD EPYC), summing to 25 s.", "r²SCAN+SOC single point with band energies (52 atoms, 20 k-points, with a search for the band edges over many further k-points): 19 s on 16 vCPUs (AMD EPYC).", "Together these used 16 vCPU-minutes."]}}